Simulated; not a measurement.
{"formula": "Si2BP", "space_group": "I-42d", "property": "second-order optical susceptibility", "method": {"name": "r²SCAN perturbation theory to third order, for the electrons at low frequency with the ions held", "program": "The DFT code, with our own scripts for the figures over directions", "known_error": "The error of these figures isn't known, since our tests against measurement counted no such run."}, "notes": ["The response has local fields but no excitons, and keeps r²SCAN's own gap, which is about 0.6 eV on its k-mesh, though a mesh can miss the band edges.", "A direction in square brackets is a lattice vector's."], "caution": "Some of these results are doubtful; see the notes after them.", "values": {"powder_d_pm_per_V": null, "largest_d_with_pump_and_harmonic_polarised_alike_pm_per_V": null}, "structure": {"cell": {"a": 4.966, "c": 9.861}, "sites": [["Si", "8d", 0.2011, 0.25, 0.125], ["B", "4a", 0, 0, 0], ["P", "4b", 0, 0, 0.5]], "relaxed_in": "r²SCAN", "starting_structure": "a calculated one from the Alexandria database"}, "ground_state": {"method": "r²SCAN", "program": "dft", "energy_above_hull_meV_per_atom": 38, "magnetic_order": "none"}, "notes_on_the_results": {"notes": ["This run failed a check, so its figures are only in these notes, as calculated, and aren't given as values. In r²SCAN the least direct gap is only 0.55 eV, under our limit of 0.7 eV, below which a response of third order depends strongly on the gap, and may not be converged.", "d = χ⁽²⁾/2 in pm/V, with x, y and z along a, b and c: d₁₄ = −34.8, and symmetry gives the rest.", "Kurtz and Perry's root mean square over orientations, as for a powder, is 29.4 pm/V. With the pump and its harmonic polarised alike, d reaches 40.1 pm/V, along [221].", "The electrons' refractive index at low frequency is 3.238 for light polarised across c and 3.162 along it. Miller's ratio, the powder's d over the cube of the mean susceptibility of 9.32, is 0.036 pm/V. The run bounds its own numerical error at 0.08 pm/V in an entry of d.", "The remaining notes are on the crystal's structure and ground state.", "At its size, the gap in r²SCAN is typically 20 to 40% too narrow, by our tests, and can be under half the real one."]}, "run_times": {"this_property": ["r²SCAN DFPT Raman tensors and χ⁽²⁾ with their ground state (8 atoms, 5×5×5 k-mesh, 9×9×9 k-mesh for the density and further k-points of its own for the field's response): 88 s on 16 vCPUs (AMD EPYC)."]}}